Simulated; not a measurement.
{"formula": "GaSeBr", "space_group": "Pmn2_1", "property": "relaxed structure and formation energy", "method": {"name": "r²SCAN+rVV10", "program": "dft", "known_error": "On layered crystals in our tests, it missed measured formation enthalpies by 0.08 eV per atom and volumes by 1.9% on average. Its competing phases and elements may have used any of our builds. Put on one zero, their energies agreed within 0.13 meV per atom in nine of ten, but about one magnetic run in fifty ended in another state."}, "notes": ["The hull is built from a list of measured and predicted phases of these elements, in the same method. Most of those were relaxed by a learned potential and then loosely by DFT, which in a few left the potential's cell as it was.", "The formation energy is relative to α-Ga, trigonal Se and solid Br₂.", "The gap in r²SCAN+rVV10 is typically 20 to 30% too narrow, by our tests."], "structure": {"cell": {"a": 3.826, "b": 7.791, "c": 5.504}, "sites": [["Ga", "2a", 0, 0.1212, 0], ["Se", "2a", 0, 0.8537, 0.2255], ["Br", "2a", 0, 0.3641, 0.2357]], "relaxed_in": "r²SCAN+rVV10", "before_relaxation": {"source": "a calculated one from the Alexandria database", "space_group": "Pmn2_1", "cell": {"a": 3.9, "b": 8.623, "c": 5.643}, "sites": [["Ga", "2a", 0, 0.1108, 0], ["Se", "2a", 0, 0.8674, 0.2278], ["Br", "2a", 0, 0.3365, 0.223]]}}, "values": {"formation_energy_eV_per_atom": -0.829, "energy_above_hull_meV_per_atom": 0, "cohesive_energy_eV_per_atom": 3.23, "band_gap_eV": 2.61, "gap_is_direct": true, "least_direct_gap_eV": 2.61, "density_g_per_cm3": 4.63, "volume_Å3_per_atom": 27.35, "magnetic_order": "none", "dimensions_of_bonding": 2, "is_polar": true, "nearest_neighbours_Å": {"Ga–Br": 2.29, "Ga–Se": 2.43}, "neighbours": {"Ga": "1 Br at 2.29 Å and 3 Se (1 at 2.43 and 2 at 2.45 Å) [GaBrSe₃ tetrahedron, angles 103 to 115°]", "Se": "3 Ga (1 at 2.43 and 2 at 2.45 Å)", "Br": "1 Ga at 2.29 Å"}, "shortest_distances_of_other_pairs_Å": {"Ga–Ga": 3.83}, "lowest_mixture_of_other_formulas": [{"formula": "Ga2Se3", "space_group": "Cc", "share_of_atoms": 0.556, "formation_energy_eV_per_atom": -0.694, "structure_is_from": "the Materials Project"}, {"formula": "GaBr3", "space_group": "P2_1/c", "share_of_atoms": 0.444, "formation_energy_eV_per_atom": -0.912, "structure_is_from": "the Materials Project"}], "energy_above_that_mixture_meV_per_atom": -38}, "measured": ["Measured on GaSeBr (phase not stated): density 3.96 g/cm³."], "notes_on_the_results": {"notes": ["DFT reaches this structure both by itself and after a learned potential has taken the relaxation's first steps. No distortion of lower symmetry was looked for, except any that an order of spins or orbitals brings, so the crystal may be unstable against one.", "Through its 3 Se and 1 Br, Ga shares corners with 6 Ga (Ga–Se–Ga 103 to 104°).", "The strongest bonds, judged by their lengths, form layers, and the shortest contact between those is Se–Br at 3.82 Å.", "Another structure of this formula, one built by analogy with a form of GaSeCl, in space group Pnnm, lies 8 meV per atom above the crystal.", "No moments survive from a start with parallel spins.", "The band gap is direct, at Γ."]}, "run_times": {"relaxation_and_ground_state": ["The learned potential PET-MAD, first guess at the structure, which DFT may not use (6 atoms): 10 s on 4 vCPUs (AMD EPYC).", "r²SCAN+rVV10 single point, 2 runs (6 atoms, 48 k-points, spin-polarised): 17 to 19 s each on 4 vCPUs (Intel Xeon).", "r²SCAN+rVV10 relaxation, 3 runs (6 atoms): from 24 s (36 k-points, 6 steps) to 31 s (36 k-points, 5 steps) on 4 vCPUs (Intel Xeon), summing to 82 s.", "r²SCAN+rVV10 relaxation (6 atoms, 240 k-points, 2 steps): 5 s on 16 vCPUs (Intel Xeon).", "r²SCAN+rVV10 single point with band energies, 2 runs (6 atoms, 48 k-points): 13 s (bands at 5 k-points) and 27 s (bands at 87 k-points) on 4 vCPUs (Intel Xeon).", "Together these used 13 vCPU-minutes."]}}